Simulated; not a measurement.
{"formula": "In6IrO12", "space_group": "R-3", "property": "barrier to an ion's migration", "of": {"ion": "O", "charge": -2, "mechanism": "vacancy", "path": "the easiest"}, "method": {"name": "r²SCAN in a supercell, on paths from nudged elastic bands in the learned potential PET-OMat", "program": "The DFT code, with UPET 0.3.1 and ASE 3.30 for the paths", "known_error": "For doubly charged ions in magnets we have compared only two barriers with measurements, and r²SCAN+U was within the measured range for Co in CoO, and 0.4 eV above it for Ni in NiO, where half of that came from a saddle that ended in a higher electronic state."}, "notes": ["The barrier is the least energy, above the lowest form of one isolated vacancy, at which the hops that were found join into an endless path. The energy to make the vacancy, its binding to other defects, and zero-point motion are left out.", "The supercell has 76 atoms and repeats every 9.0 Å, with the crystal's lattice held. The vacancy is made by removing O²⁻, against a uniform background charge, so no polaron goes with it.", "The potential's own figures, the hops' lengths and the size corrections come from structures that the learned potential PET-OMat relaxed and DFT didn't. The potential was trained on PBE, and has no notion of charge.", "Each energy has its own size correction, for the strain between the defect and its periodic copies, which the potential finds in a cell of 304 atoms. By a sum over point charges, the charge's interaction with its copies makes the barrier too high by about 0.5 eV divided by the static permittivity, which wasn't calculated.", "An element's sites are numbered in the order in which the structure lists them.", "The search follows a limited number of forms and hops, and can miss a lower path.", "Fixed settings of the search for hops, unless a run says otherwise: BFGS relaxes the defect's forms to 0.015 eV/Å or for 150 steps, whichever comes first. Each hop is first relaxed halfway along, in up to 5 of the roomiest ways past the atoms in between. Only hops that may bear on a barrier, and a few more, get a band, by one of those ways. Another way gets one only if its middle lies below that band's top, so a lower way can be missed. A band starts with 5 to 9 images between its ends, and has springs of 1 eV/Å² and the improved tangent. FIRE moves it to 0.3 eV/Å or for 25 steps, and then, with its top image climbing and looser limits for the others, to 0.04 eV/Å or for 80 steps. A band that passes a resting place is split there. A top image that hasn't settled is then moved on its own, by BFGS. A hop is given up if its ends relax to other places, if over 0.12 eV/Å is left on its top image, or if an atom jumps over 2.2 Å between images. In a larger cell BFGS relaxes each form and saddle to 0.01 eV/Å or for 110 steps, with a saddle kept from moving along its unstable mode, or along its band if none is found. It counts as lost there if its fastest atom's distance to one of its 4 nearest neighbours changes by over 0.3 Å. Any band still running 120 minutes into the search is stopped, and so is any relaxation at 180 minutes.", "Fixed settings of the denser bands in PET-OMat: up to 12 hops that still have no saddle, and may decide the easiest path or the barrier that was asked for, get such bands from two starts, and keep the lower. Those have 7 to 35 images between their ends, whatever number the run has set, and springs of 5 eV/Å². FIRE moves them whole for up to 250 steps, and only then do their top images climb, by BFGS. They are given up 220 minutes into the search, and in this potential the search's other two limits on time are 180 minutes longer than usual.", "Fixed settings of DFT's correction of a hop: it takes up to 10 quasi-Newton steps, which start from the potential's force constants and move no atom over 0.2 Å. They end once the next is predicted to change the energy by under 0.02 eV, or 0.06 after the last that is allowed, and that change is added. A saddle whose first forces reach 0.15 eV/Å (rms) is also tested by a step off it, if any step is left.", "The values leave out spin–orbit coupling.", "The remaining notes are on the crystal's structure and ground state.", "With spin–orbit coupling a gap in r²SCAN is usually too narrow, so it needn't be nearer the real one than the gap without.", "The magnetic orders were compared without spin–orbit coupling, which is strong on Ir, and can change which is lowest.", "r²SCAN can choose the wrong magnetic order, or give one to a crystal that really has none."], "caution": "Some of these results are doubtful; see the notes after them.", "values": {"barrier_eV": 1.02, "path_crosses_the_crystal": "along c", "hops_calculated_in_DFT": [{"between": "O1 and the split form on O2/O2", "atoms_move_in_step": false, "atoms_move_by_Å": [3.09, 1.51], "saddle_above_the_lowest_form_eV": 0.93}, {"between": "O1 and O2", "length_Å": 3.09, "saddle_above_the_lowest_form_eV": 0.93}, {"between": "O1 and O1", "length_Å": 2.73, "saddle_above_the_lowest_form_eV": 1.02}, {"between": "O1 and O1", "length_Å": 2.73, "saddle_above_the_lowest_form_eV": 1.29}], "energy_above_the_lowest_form_eV": {"O1": 0.0, "O2": 0.45}, "neighbours_of_the_moving_ion": {"at_the_limiting_saddle": "2 In at 1.99 to 2.05 Å and 4 O at 2.69 to 3.03 Å", "nearest_other_atom_there": "In at 3.05 Å", "nearest_In_there_had_they_not_moved": "1.73 to 1.79 Å", "nearest_In_when_it_is_on_its_lattice_site": "4 at 2.07 to 2.26 Å"}, "size_correction_in_the_barrier_eV": -0.02, "by_the_learned_potential_alone": {"barrier_eV": 0.99, "energies_along_the_limiting_hop_without_size_correction_eV": [0.0, 0.08, 0.61, 1.01, 0.51, 0.06, 0.01], "limiting_hop_bows_by_Å": 0.2}}, "structure": {"cell": {"a": 9.476, "c": 8.977}, "sites": [["In", "18f", 0.0367, 0.2514, 0.6458], ["Ir", "3a", 0, 0, 0], ["O", "18f", 0.0224, 0.2201, 0.3956], ["O", "18f", 0.0252, 0.1834, 0.8849]], "relaxed_in": "r²SCAN", "starting_structure": "a calculated one from the Alexandria database"}, "ground_state": {"method": "r²SCAN", "program": "dft", "energy_above_hull_meV_per_atom": 22, "magnetic_order": "antiferromagnetic"}, "notes_on_the_results": {"notes": ["As the potential relaxes it, without DFT, the vacancy is lowest at O1. It is 0.46 eV higher when split, with one O between two empty sites, O2 and O2, that lie 2.83 Å apart (that O has 1 Ir at 1.81 Å and 2 In at 2.56 Å); and 0.63 eV higher at O2.", "The path also needs 2 other kinds of hop, with lower saddles, which this calculation left to the potential.", "The supercell's net moment is 0.0 μB with the vacancy at rest, and 0.0 at the saddle. Each was started from one pattern of spins, and other states of the spins or orbitals, which weren't searched, could shift the barrier.", "On the potential's vacancy and saddle, r²SCAN found forces of 0.29 eV/Å (rms). Relaxing them in r²SCAN moved atoms by up to 0.12 Å. That took 2 steps for the vacancy and 3 steps for the saddle.", "Of 35 candidate hops, the potential has a finished band for 18. The search dropped 1 of the 35 beforehand, for lying over about 8 eV halfway or for sliding to another resting place. With no correction for the cell's size, it has the limiting hop's top at 1.01 eV. The lowest hops that this calculation left to the potential are one from O2 to the split form on O2/O2, of 1.55 Å, with its top at 0.71 eV; one from O2 to the split form on O2/O2, of 1.51 Å, at 0.74 eV; one from O2 to the split form on O2/O2, in which 2 atoms move together, by 2.63 and 1.55 Å, at 0.75 eV. Those with no finished band include one from O1 to the split form on O2/O2, in which 2 atoms move, by 2.75 and 1.51 Å, whose roughly relaxed middle lies at 1.45 eV.", "Joining hops into one network in all three directions takes 1.26 eV, by a calculation that rests partly on structures which only the potential relaxed.", "To the potential this lattice is squeezed, with a mean pressure of 6.5 GPa, which can shift its own values. PET-OMat takes no spins as input, and learned mostly from parallel ones.", "In the supercell the potential has 1.01 eV for the saddle that limits its own easiest path, and on the same structures, with no atom moved, a second potential, MACE-MPA-0, has 0.95 eV.", "The remaining notes are on the crystal's structure and ground state.", "The ground state's band edges weren't searched for again with spin–orbit coupling, so its gap with that may be too wide.", "Without a U, the gap in r²SCAN of a compound with moments on an open d shell can be several times too narrow."]}, "run_times": {"this_property": ["The learned potential PET-OMat, relaxations and nudged elastic bands for a vacancy's hops, then single points of the smaller cell in MACE-MPA-0 (75 atoms, at least 18 paths, minima and saddles relaxed again with 303 atoms): 24 min on 16 vCPUs (AMD EPYC).", "The learned potential PET-OMat, finite-difference Hessian to precondition DFT's steps, 6 runs (75 atoms): 45 to 56 s each on 4 vCPUs (AMD EPYC), summing to 5.0 min.", "r²SCAN single point, 25 runs (75 atoms, 4 k-points, spin-polarised, charged cell): 16 to 24 s each on 16 vCPUs (AMD EPYC), summing to 8.5 min.", "Together these used 8.9 vCPU-hours."]}}